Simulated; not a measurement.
{"formula": "Sr2Al3O6F", "space_group": "P-1", "property": "spin–orbit splittings at the band edges", "method": {"name": "r²SCAN with spin–orbit coupling", "program": "dft", "known_error": "In our tests on 11 semiconductors with no atom heavier than tellurium, r²SCAN's split-off energies were typically 5% under the measured ones (in Carrier and Wei, arXiv:cond-mat/0403409), while its gaps are usually too narrow, and its spin splittings have had only one test against measurement (Sakano et al., arXiv:1205.3005)."}, "notes": ["The bands, and so the gap, were made self-consistent with spin–orbit coupling, with no atom moved.", "The crystal has an inversion, which with time reversal keeps every level twofold, so no band's spins are split.", "Coordinates of k are in the reciprocal axes of the conventional cell.", "The remaining notes are on the crystal's structure and ground state.", "The gap in r²SCAN is typically 20 to 30% too narrow, by our tests."], "structure": {"cell": {"a": 7.205, "b": 10.507, "c": 10.562, "alpha": 114.32, "beta": 103.05, "gamma": 103.58}, "sites": [["Sr", "2i", 0.1696, 0.4073, 0.3682], ["Sr", "2i", 0.1896, 0.3431, 0.9646], ["Sr", "2i", 0.224, 0.9907, 0.9998], ["Sr", "2i", 0.2409, 0.0371, 0.4076], ["Al", "2i", 0.0219, 0.7584, 0.458], ["Al", "2i", 0.2584, 0.6991, 0.2379], ["Al", "2i", 0.3386, 0.7237, 0.6839], ["Al", "2i", 0.3419, 0.682, 0.9566], ["Al", "2i", 0.3903, 0.0404, 0.7287], ["Al", "2i", 0.4353, 0.4567, 0.7021], ["O", "2i", 0.0566, 0.7388, 0.2935], ["O", "2i", 0.1223, 0.6521, 0.5232], ["O", "2i", 0.1402, 0.9498, 0.5952], ["O", "2i", 0.1779, 0.6504, 0.0485], ["O", "2i", 0.2352, 0.2926, 0.5547], ["O", "2i", 0.2411, 0.7368, 0.8272], ["O", "2i", 0.3205, 0.5555, 0.2573], ["O", "2i", 0.3998, 0.5223, 0.8726], ["O", "2i", 0.4205, 0.1661, 0.9127], ["O", "2i", 0.4531, 0.5899, 0.6402], ["O", "2i", 0.4661, 0.8707, 0.3451], ["O", "2i", 0.4982, 0.9075, 0.7408], ["F", "2i", 0.0324, 0.9514, 0.1548], ["F", "2i", 0.1335, 0.2119, 0.1264]], "relaxed_in": "r²SCAN", "starting_structure": "a guess, made by putting other elements into another crystal's structure, and relaxing or resizing it with learned potentials"}, "values": {"r²SCAN_gap_without_the_coupling_eV": 5.15, "r²SCAN_gap_with_the_coupling_eV": 5.16, "valence_top_at": "near k = (−0.54, 0.12, 0.12)", "conduction_bottom_at": "Γ", "valence_spin_splitting_meV": 0, "valence_spin_splitting_coefficient_α_eV_Å": 0, "conduction_spin_splitting_meV": 0, "conduction_spin_splitting_coefficient_α_eV_Å": 0}, "ground_state": {"method": "r²SCAN", "program": "dft", "energy_above_hull_meV_per_atom": 0, "magnetic_order": "none"}, "notes_on_the_results": {"notes": ["Without the coupling, neither edge is a threefold level that lies clear of the other bands, so no split-off energy is given."]}, "run_times": {"this_property": ["r²SCAN+SOC single point with band energies (48 atoms, 16 k-points, with a search for the band edges over many further k-points): 42 s on 16 vCPUs (AMD EPYC)."]}}